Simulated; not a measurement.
{"material": "amorphous Al₅₇B₂₂Ge₁₆Ti₅ oxide", "family": "silicate glasses and oxynitrides", "design": {"base": "Al", "second": "Ti", "second_percent": 5, "third": "Ge", "third_percent": 16, "fourth": "B", "fourth_percent": 22, "nitrogen": 0}, "nominal_atomic_percent": {"Al": 21.88, "B": 8.45, "Ge": 6.14, "O": 61.61, "Ti": 1.92}, "method": "One cell of this glass, which learned potentials quenched from the melt and DFT then relaxed. One cell's values scatter about the glass's. Springs kept the hot anions from pairing. So fast a quench leaves more disorder than a real glass has, and the composition may really crystallise or unmix. VASP then calculated the cells in r²SCAN+rVV10 at one k-point, without spin. A cell counts as relaxed if no force is over 0.15 eV/Å. A learned potential proposes how the ions follow a strain or a field, and directions in which it slides are pinned. That can leave one cell's modulus a fifth too high. The moduli are Voigt's averages, an upper bound. Neighbours are counted within 1.32 times the cation's usual distance to its three nearest anions, and their means are over the cations. The mean bond length averages each kind of bond's median. The formation energy is from the elements' crystals and molecules, whose runs had their own cutoff and k-meshes, with no correction. The electrons' responses are plain r²SCAN's. The spectrum is of independent electrons on a finer mesh, with the empty bands raised by HSE06's shift. Tauc's line is fitted where α is 30,000 to 100,000 per cm, and no gap is given where it ends well below the cells' lowest transitions. The index is at 633 nm, from ε∞ in a finite field, with that spectrum's dispersion.", "check_against_measurements": {"summary": "Against measurements on dense films and bulk glasses of oxides and oxynitrides, this method's mean error, and its root-mean-square error in a change, were: density 1% low and 5% (45 cases); Young's modulus 18% low and 21% (29 cases); index 1% high and 3% (34 cases); dielectric constant κ 3% low and 37% (76 cases); Tauc gap 13% low and 23% (31 cases, and 1 with no value). Over amorphous materials of all sorts, they were 1% high and 2% for 50 bond lengths, and 1% high and 13% for 53 coordination numbers. No formation energy or thermal conductivity was compared.", "properties": {"density": {"bar": "met", "least_change_taken_as_resolved": "12%"}, "Young's modulus": {"bar": "missed, with an error in a change of 21% (23% among films), against a bar of 11% and 64% for predicting no change", "least_change_taken_as_resolved": "26%"}, "refractive index": {"bar": "missed, with an error in a change of 4.1% among films, against a bar of 3.5% and 19% for predicting no change", "least_change_taken_as_resolved": "7%"}, "dielectric constant κ": {"bar": "missed, with an error in a change of 37% (45% among films), against a bar of 15% and 90% for predicting no change", "least_change_taken_as_resolved": "57%"}, "Tauc gap": {"bar": "missed, with an error in a change of 23%, against a bar of 9% and 39% for predicting no change", "least_change_taken_as_resolved": "26%"}, "mean bond length": {"bar": "missed, with an error in a change of 2.7% among films, against a bar of 2% and 22% for predicting no change", "least_change_taken_as_resolved": "4%"}, "mean coordination number": {"bar": "missed, with an error in a change of 13% (15% among films), against a bar of 10% and 69% for predicting no change", "least_change_taken_as_resolved": "17%"}}}, "atoms_in_the_cell": {"Al": 21, "B": 9, "Ge": 6, "O": 61, "Ti": 2}, "density_g_per_cm3": 3.187, "youngs_modulus_gpa": 137.408, "mean_coordination": 4.342, "mean_bond_length_angstrom": 1.746, "formation_energy_ev_per_atom": -2.768, "bulk_modulus_gpa": 100.506, "shear_modulus_gpa": 54.007, "failures": [], "structure_from_the_learned_potential": {"cubic_cell_side_angstrom": 10.458, "positions_angstrom": {"Al": [[4.552, 0.583, 7.299], [3.365, 9.114, 3.61], [1.662, 5.376, 1.633], [7.574, 4.463, 7.307], [7.263, 2.004, 3.71], [5.599, 3.07, 9.91], [3.356, 10.44, 0.761], [7.98, 7.978, 1.434], [3.64, 5.934, 3.968], [10.363, 3.798, 0.317], [2.731, 2.565, 0.749], [7.665, 5.319, 10.44], [9.654, 0.081, 9.019], [10.387, 7.046, 0.378], [2.572, 7.497, 10.23], [0.564, 7.671, 7.731], [8.691, 7.49, 6.157], [0.872, 8.788, 2.239], [4.833, 3.607, 5.025], [7.908, 2.451, 1.119], [4.012, 1.349, 3.635]], "B": [[1.87, 2.939, 4.91], [2.048, 10.325, 5.781], [10.116, 0.71, 1.341], [5.292, 2.718, 7.692], [6.528, 9.458, 5.858], [7.261, 5.319, 5.096], [1.007, 8.372, 5.194], [8.131, 7.032, 8.784], [3.4, 4.778, 9.734]], "Ge": [[6.631, 0.02, 9.742], [5.265, 7.995, 8.66], [6.224, 9.977, 2.096], [3.372, 6.061, 7.069], [10.38, 1.198, 4.193], [1.799, 0.11, 8.763]], "O": [[4.537, 7.408, 7.177], [2.761, 0.383, 7.215], [7.497, 8.68, 5.702], [6.749, 1.778, 10.349], [7.0, 7.909, 8.591], [8.69, 7.034, 10.142], [7.244, 0.989, 2.267], [8.992, 3.444, 7.217], [7.539, 3.421, 2.64], [10.249, 10.372, 0.258], [5.149, 10.257, 0.615], [8.717, 1.509, 4.55], [7.632, 5.623, 8.675], [5.602, 10.292, 6.026], [0.926, 2.596, 3.94], [4.375, 7.435, 10.004], [4.017, 7.589, 3.987], [10.332, 7.85, 5.753], [4.92, 4.749, 3.396], [1.912, 8.922, 6.087], [4.821, 2.426, 6.488], [9.646, 1.987, 1.234], [8.052, 5.864, 6.091], [9.736, 8.116, 1.708], [1.319, 8.447, 3.9], [2.217, 5.405, 3.226], [4.847, 10.192, 3.231], [1.597, 7.377, 1.3], [6.168, 3.63, 8.197], [0.355, 1.351, 8.441], [3.866, 3.556, 10.263], [6.566, 4.246, 5.636], [3.902, 5.181, 5.639], [4.878, 1.799, 8.64], [9.172, 7.391, 7.84], [5.57, 2.174, 4.117], [1.494, 3.255, 6.189], [7.298, 5.816, 3.879], [0.558, 3.93, 9.11], [0.045, 0.187, 2.605], [3.006, 0.111, 4.725], [3.722, 4.974, 8.429], [2.531, 9.574, 2.053], [5.32, 9.83, 8.538], [10.422, 5.432, 1.045], [3.199, 2.814, 4.504], [2.46, 1.192, 10.111], [2.669, 9.324, 9.794], [0.409, 9.444, 8.254], [1.444, 3.549, 1.212], [7.405, 9.431, 0.478], [3.546, 1.573, 1.904], [8.595, 3.825, 0.114], [0.719, 0.424, 5.56], [7.212, 6.329, 1.408], [7.995, 0.213, 8.616], [7.04, 8.63, 2.792], [0.97, 7.223, 9.396], [6.19, 4.332, 0.526], [1.728, 6.498, 7.01], [2.743, 5.608, 0.106]], "Ti": [[6.463, 4.95, 2.448], [0.235, 3.082, 7.609]]}}, "structure_relaxed_by_dft": {"cubic_cell_side_angstrom": 10.42, "positions_angstrom": {"Al": [[4.529, 0.591, 7.259], [3.358, 9.066, 3.593], [1.648, 5.357, 1.656], [7.541, 4.46, 7.275], [7.232, 2.002, 3.709], [5.579, 3.063, 9.869], [3.348, 10.399, 0.748], [7.964, 7.959, 1.421], [3.619, 5.9, 3.958], [10.327, 3.764, 0.344], [2.717, 2.545, 0.769], [7.645, 5.308, 10.395], [9.596, 0.082, 8.95], [10.357, 7.022, 0.376], [2.581, 7.466, 10.216], [0.567, 7.641, 7.702], [8.671, 7.478, 6.116], [0.878, 8.755, 2.242], [4.804, 3.587, 4.991], [7.884, 2.44, 1.12], [3.99, 1.325, 3.631]], "B": [[1.845, 2.946, 4.89], [2.052, 10.282, 5.792], [10.082, 0.699, 1.328], [5.263, 2.723, 7.655], [6.557, 9.49, 5.831], [7.229, 5.307, 5.06], [1.036, 8.317, 5.182], [8.104, 7.024, 8.741], [3.382, 4.744, 9.721]], "Ge": [[6.588, 0.027, 9.698], [5.237, 7.964, 8.633], [6.215, 9.936, 2.09], [3.327, 6.007, 7.05], [10.33, 1.173, 4.196], [1.773, 0.109, 8.739]], "O": [[4.478, 7.367, 7.167], [2.738, 0.386, 7.18], [7.539, 8.728, 5.68], [6.724, 1.782, 10.321], [6.974, 7.904, 8.537], [8.664, 7.028, 10.103], [7.242, 0.988, 2.263], [8.968, 3.447, 7.205], [7.503, 3.418, 2.63], [10.195, 10.337, 0.231], [5.133, 10.216, 0.597], [8.662, 1.47, 4.567], [7.594, 5.619, 8.636], [5.611, 10.299, 6.001], [0.881, 2.593, 3.937], [4.382, 7.387, 10.0], [4.027, 7.542, 3.937], [10.302, 7.809, 5.694], [4.885, 4.718, 3.368], [1.923, 8.861, 6.099], [4.778, 2.424, 6.456], [9.633, 1.991, 1.23], [8.003, 5.864, 6.065], [9.713, 8.088, 1.712], [1.374, 8.415, 3.89], [2.175, 5.369, 3.262], [4.837, 10.141, 3.225], [1.599, 7.337, 1.316], [6.144, 3.631, 8.159], [0.339, 1.355, 8.398], [3.856, 3.527, 10.253], [6.543, 4.221, 5.594], [3.894, 5.146, 5.619], [4.857, 1.798, 8.61], [9.153, 7.365, 7.798], [5.539, 2.162, 4.091], [1.486, 3.28, 6.174], [7.272, 5.811, 3.844], [0.596, 3.92, 9.103], [0.05, 0.172, 2.595], [3.005, 0.095, 4.719], [3.68, 4.918, 8.405], [2.531, 9.53, 2.033], [5.268, 9.794, 8.491], [10.376, 5.411, 1.052], [3.171, 2.793, 4.48], [2.435, 1.19, 10.082], [2.671, 9.281, 9.749], [0.396, 9.405, 8.212], [1.442, 3.535, 1.242], [7.393, 9.405, 0.469], [3.531, 1.547, 1.905], [8.565, 3.814, 0.115], [0.709, 0.395, 5.554], [7.192, 6.319, 1.397], [7.935, 0.232, 8.547], [7.037, 8.592, 2.798], [0.989, 7.198, 9.365], [6.157, 4.344, 0.506], [1.676, 6.427, 6.962], [2.745, 5.583, 0.14]], "Ti": [[6.425, 4.946, 2.419], [0.247, 3.089, 7.595]]}}, "run_times": ["melt and quench on the learned potential PET-MAD-S 1.6 (with VASP's single points, to correct its pressure), 6 runs (99 atoms): 4,800 to 5,317 s each on 4 vCPUs (AMD EPYC, Intel Xeon).", "r²SCAN+rVV10 relaxation in VASP, 6 runs (99 atoms): 466 to 760 s each on 16 vCPUs (AMD EPYC, Intel Xeon).", "r²SCAN response to a field in VASP, 4 runs (99 atoms): 667 to 1,610 s each on 16 vCPUs (AMD EPYC, Intel Xeon).", "r²SCAN+rVV10 force constants in VASP, 4 runs (99 atoms): 957 to 1,251 s each on 16 vCPUs (AMD EPYC).", "r²SCAN+rVV10 elastic constants in VASP, 6 runs (99 atoms): 1,141 to 2,626 s each on 16 vCPUs (AMD EPYC).", "HSE06 levels in VASP, 4 runs (99 atoms): 121 to 271 s each on 16 vCPUs (AMD EPYC, Intel Xeon).", "r²SCAN optical spectrum in VASP, 4 runs (99 atoms): 378 to 623 s each on 16 vCPUs (AMD EPYC, Intel Xeon)."]}